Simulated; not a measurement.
{"formula": "TiRhSi", "space_group": "Pnma", "property": "vacancy", "of": {"defect": "Ti vacancy", "charge": 0}, "method": {"name": "r²SCAN supercell, relaxed in a fixed cell", "program": "dft", "known_error": "In 25 pure metals the vacancy's energy was 0.3 eV from the measured one on average and up to 1.1 eV off; no alloy or metallic compound was checked, and of magnetic compounds only two oxides, whose O vacancies were 0.3 and 0.9 eV too high."}, "notes": ["It is in a supercell of 48 atoms that repeats every 9.6 Å.", "In the compound the chemical potential of Ti is at most its element's, and wherever it is lower, the vacancy costs less by as much."], "caution": "The crystal's structure or ground state is in some doubt; see the notes after the results.", "structure": {"cell": {"a": 6.258, "b": 3.804, "c": 7.222}, "sites": [["Ti", "4c", 0.0238, 0.25, 0.1838], ["Rh", "4c", 0.1515, 0.25, 0.5648], ["Si", "4c", 0.269, 0.25, 0.8797]], "relaxed_in": "r²SCAN", "starting_structure": "a calculated one from the Materials Project"}, "values": {"formation_energy_with_its_atom_put_in_its_element_eV": 3.34, "the_same_with_no_atom_moved_eV": 3.63, "element_as": "ω-Ti (space group P6/mmm, lower in r²SCAN than its usual form)", "change_of_net_moment_muB": 0.0}, "ground_state": {"method": "r²SCAN", "program": "dft", "energy_above_hull_meV_per_atom": 0, "magnetic_order": "none"}, "notes_on_the_results": {"notes": ["Relaxing moves the nearest atoms: 5 Si by 0.12 Å inwards on average; 6 Rh by 0.03 Å outwards on average.", "A learned potential (PET-OMat) gave DFT its first guess, and found no other low minimum by pushing the atoms around this vacancy.", "The remaining notes are on the crystal's structure and ground state.", "Learned potentials relaxed some other structures of this formula and put them higher, and DFT didn't calculate them, so one may still be lower."]}, "run_times": {"this_property": ["The learned potential PET-OMat, relaxations of a supercell with a vacancy (47 atoms, 1 defect position): 24 s on 16 vCPUs (AMD EPYC).", "r²SCAN relaxation in a fixed cell, 2 runs (3×3×3 k-mesh, 5 steps): 41 s (48 atoms) and 45 s (47 atoms) on 16 vCPUs (Intel Xeon).", "r²SCAN single point, 3 runs (47 atoms): from 82 s (3×3×3 k-mesh, spin-polarised) to 2.8 min (6×6×6 k-mesh) on 16 vCPUs (Intel Xeon), summing to 6.7 min.", "r²SCAN single point, 3 runs: from 10 s (12 atoms, 108 k-points) to 46 s (12 atoms, 864 k-points) on 4 vCPUs, summing to 95 s.", "Together these used 2.4 vCPU-hours.", "Its runs, timed or not, include those on the perfect crystal, but not any shared ones behind its element's energy."]}}